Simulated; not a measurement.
{"film": "Ir", "face": "Ir(111)", "precursor": "IrCp(CO)2", "co_reactants": ["N2O"], "abbreviations": {"CpH": "cyclopentadiene, C5H6", "Cp": "cyclopentadienyl, C5H5"}, "about": "A calculated cycle of thermal atomic layer deposition (ALD), in growth on one face of the film itself, so it says nothing of nucleation on another material. Its values are calculated, and use a measurement only where they say so. The precursor and the process may never have been tried, and volatility wasn't calculated. * marks an adsorbed species, (g) a gas and (s) a solid. Formulas show which atoms are joined, and no multiple bonds.", "caveat": "In rev-vdW-DF2's tests of this slab with Cl, CO and an adatom, a finer k-mesh than the energies' moved an energy of adsorption by up to 0.02 eV (1.0%), a wider cell (where the site was the same) by 0.05 eV (2.3%), and more held layers by 0.06 eV (2.9%), where the percentages are of those energies' mean size.", "series": ["Thermal ALD on Ir(111) with N2O, in which the metal's precursor changes", "Thermal ALD on Ir(111) from IrCp(CO)2, in which the co-reactant changes", "Thermal ALD from IrCp(CO)2 and N2O, in which the film or its face changes"], "conditions": "IrCp(CO)2 at 10 Pa for 2 s, then N2O at 100 Pa for 10 s, each followed by 5 s in vacuum.", "method": {"slab": "The slab was cut from the crystal at rev-vdW-DF2's lattice (a = 3.859 Å), and is 11.1 Å thick, with its lowest 67% of atoms held.", "dft": "Plane-wave PAW DFT in our DFT code. Each adsorbed fragment and each step was calculated alone on a slab about 11 to 14 Å wide. Learned potentials proposed poses and paths, and rev-vdW-DF2 gave the structures and the adsorbates' harmonic vibrations. r²SCAN+rVV10, optB88-vdW and RPBE are single points on those. optB88-vdW is close kin to rev-vdW-DF2, so their agreement shows little. RPBE has no dispersion, and can leave a molecule unbound on those structures, which acts as a false barrier to its landing, so its kinetics means little for bulky precursors.", "network": "The steps were listed by rule: the loss of each ligand, the scissions of small fragments, chosen transfers of H and of ligands, and the ways to volatile products. A step outside that list may be faster. A metal complex or silane that any of our cycles doses is taken only in the pose in which it lands, even where a step makes it on the face. Some have a form that is lower by 0.2 to about 2 eV, so such a step can be far too slow. A larger ligand breaks down only by the one or two routes that a rough search with the learned potential PET-MAD found easiest, and takes H in one order. That choice matters: for one Ru precursor, adding other cycles' carbon fragments cut the growth 7 to 600 times, and the precursor's own deposition thousands of times.", "rates": "Harmonic transition-state theory, on the adsorbates' own modes less a saddle's lowest, with those under 50 cm⁻¹ raised to that, and ideal gases with their full entropy. There's no tunnelling, and equivalent paths count once. Diffusion and a molecule's landing in its adsorbed state are assumed to have no barrier. An atom joins or leaves a solid, with no barrier, as a bare adatom. On a flat face a lone one usually lies well above the solid, so the last ligand may leave more easily at a real step or island. A metal atom can also do so with one of the face's O, as at a kink, and in a further run with one halogen. Either can give etching, which may or may not be real. Where DFT's layers of a compound film's own elements, or of Al or Zn, gather into islands, atoms also pass straight between those and the solids, which can speed etching as well as growth, though a step's values are a lone adatom's. Other atoms first have to leave theirs.", "simulation": "Our own mean-field rate equations, with 15 sites a nm² and nothing fitted to measurements, ran from the clean face for up to 100 cycles. Residues can go on building up for thousands, so even a growth that isn't marked as still changing may later fall, or stop. By-products never return, one with a metal, Si or B but no C or H leaves no faster than its vapour pressure in that functional allows (where it isn't also a reactant, and the calculated solids and 100 Pa of O2 can make it up; RPBE's is often many powers of ten above the others', and can give false etching), and the face keeps its structure. In a cycle, residues stay on top and block the face, and a solid that their chemical potentials favour is only noted. The precursor was also run by itself, on the steps that all its cycles on this face share, and once more with its metal's carbides, nitrides, oxides and phosphides free to grow and one atomic layer of the film within reach. Any carbon of its own can also become graphite, with no barrier, in a third such run, and in no other. In those three its own O, and its N except on a nitride, are crowded as its other fragments are. No other solid has a surface of its own, so the model can miss the growth of an oxide that ends a real window. The cycles ended sooner only where they repeated exactly, or were very slow to integrate. Any others are marked as still changing if their deposit varied by over 5% plus 0.005 atoms a nm² in the last 30, unless they swing. A swing's mean can depend on the time steps. Bare foreign adatoms that are under 1e-20 a site name no solid, unless the face also holds islands of them, or bare carbon chains.", "crowding": "A fragment's binding weakens as in DFT's layers of it, or of one with the same two or more atoms other than H, and steeply beyond the densest, which a small cell can make too sharp for a large ligand. Any other, and NH3, is raised by the layer's spreading pressure times its van der Waals footprint, and if it's volatile by at most its binding. Any attraction in DFT's layers is left out, unless single atoms gather into islands. A gas with a calculated vapour pressure counts as volatile above 1e-4 Pa, a sharp switch that can itself start or stop the growth. Only this cycle's own layers lend their curves, so another cycle on this face may crowd the same fragment differently. A molecule that may lie on top of the layer takes almost no room, so one that evaporates slowly can pile up past a layer. A metal complex's saddle is raised as its reactants are, and any other by the mean of its two sides. There are no hydrogen bonds between unlike species, so NH3 and H2O are hindered too much. In 5678 of our rev-vdW-DF2 calculations of a fragment or a saddle in a layer of another, made after this rule was chosen, the mean rise was 0.52 eV, and 0.80 eV by this rule, whose mean error was 0.50 eV (77% of the rises' mean size). 40% of those layers were of O, CO, Cl or F, and 75% on pure metals. A full layer can jam, since a step's products need their whole size in it, which can give a false lack of growth. Growth can be very sensitive to those sizes: making one residue 7% smaller cut one cycle's a hundredfold, and giving fragments that differ only in H their own sizes, in place of one, moved some onsets by over 200 K, in several functionals alike. The model also assumes that H crowds only H, that bare metal atoms crowd only each other, that a co-reactant's own O, N, halogen, Si, B, Al or Zn species crowd only each other (but for O beside a halide or oxide precursor), and that all the rest crowd each other. In DFT's layers those groups do crowd each other. The assumption stands in for a real layer's defects and for reactions on top of it, so the groups' amounts can add up to more than a real face holds. One further run has a single group. Where a layer was calculated in two cells, and its lone fragment binds more strongly in the wider one than in the narrower, that gain is left out, as is any smaller repulsion."}, "checks_against_measurements": ["This model missed our pass mark against published processes (70% of each outcome right, and temperatures within 50 K, better than guessing their median and 75% in order). So did an earlier version, whose cases guided its changes. It ran at its own doses, on flat faces, and is fitted to no case, but wasn't built blind to any. Growth counted, self-limited or not, at any temperature that the paper tried, unless one foreign solid stayed favoured. The figures are rev-vdW-DF2's. Its new cases are too few for a pass. Of 6 processes that grew the metal, it grew it in 3, but all of those are just old cases with one more dose. In 6 that grew an oxide or a nitride, it grew no metal, but nothing else either. For 7 precursors, its temperatures of decomposition were a mean 219 K from the published ones (42% of the absolute temperature; +162 K with its sign), or 120 K (23%; +40 K) if their carbon can become graphite, against 85 K for guessing their median. Many of the published ones are only upper bounds, and one is disputed. On the old cases, which are no test of the changes, it grew the metal in 19 of the 24 that did (RPBE in 4, and rev-vdW-DF2 in 2 if every adsorbate crowds every other), and wrongly in 3 of the 11 that didn't. It was off by 78 K (16%; +58 K) in 18 lowest reported temperatures of growth, against 47 K for guessing, and by 267 K (50%; +255 K) in 8 of decomposition, or 126 K (24%; +37 K) with graphite, against 86 K. Temperatures outside 50 to 650 °C count as those ends, and without graphite 9 of the 15 precursors didn't decompose below 650 °C. Most of the processes that grew the metal burn the ligands of Ru, Rh or Ir, and none confirms the model's growth from a chloride, or of a silicide or an aluminide.", "Against the tabulated enthalpies of 26 whole reactions of 12 precursors (halides, carbonyls and RuO₄), for each molecule of precursor, the mean absolute error was 1.57 eV (47% of the mean size) in rev-vdW-DF2, 1.59 (47%) in r²SCAN+rVV10, 1.94 (57%) in optB88-vdW and 1.76 (52%) in RPBE. Every one was too far uphill in every method, so the methods' spread doesn't show this error. VASP repeated three of them in all but RPBE, and was a further 0.05 to 0.36 eV uphill (2% to 13% of the error). In rev-vdW-DF2, 93 differences between them of over 0.3 eV (5.1 on average) were 15% off, and 95% had the right sign. So rev-vdW-DF2 missed our pass mark (0.5 eV and 15%). For 3 that burn two precursors' ligands, the mean absolute error was 5.53 eV (8.9% of the mean size) in rev-vdW-DF2, 4.46 (7.1%) in r²SCAN+rVV10, 5.67 (9.1%) in optB88-vdW and 4.88 (7.8%) in RPBE. So rev-vdW-DF2 missed our pass mark (the same).", "Against 15 barriers of small molecules on Ru, Rh, Ir and NiAl, derived from measurements (three are those of functionals that match molecular beams, one of them RPBE), the mean absolute error was 0.41 eV (46% of the mean size) in rev-vdW-DF2, 0.50 (55%) in r²SCAN+rVV10, 0.35 (39%) in optB88-vdW and 0.16 (18%) in RPBE. On average rev-vdW-DF2 put the 7 from the gas 0.56 eV (77%) too low, the 5 splittings on the surface 0.29 eV (31%) too low and the 3 recombinations 0.28 eV (22%) too high. In rev-vdW-DF2, 29 differences between them of over 0.2 eV (0.87 on average) were 58% off, and 86% had the right sign. So rev-vdW-DF2 missed our pass mark (0.2 eV and 25%, with differences under 50% off and 85% right in sign). RPBE met it. Trends between faces are barely tested. No measured case had a halogen, a precursor or a large ligand, or was on Mo or a silicide.", "Against 9 binding energies of H, O and small molecules on Ru, Rh and Ir, derived from measurements, the mean absolute error was 0.33 eV (29% of the mean size) in rev-vdW-DF2, 0.49 (43%) in r²SCAN+rVV10, 0.33 (29%) in optB88-vdW and 0.29 (25%) in RPBE. In rev-vdW-DF2, all of them were too strong. RPBE's error is mostly that of NH₃ and two alkanes, which it binds too weakly or not at all. In rev-vdW-DF2, 7 differences between them of over 0.2 eV (0.61 on average) were 25% off, and 100% had the right sign. So rev-vdW-DF2 missed our pass mark (0.2 eV and 25%, with differences under 50% off and 85% right in sign). Trends between faces are barely tested. No measured case had a halogen, a precursor or a large ligand, or was on Mo or a compound."], "this_network": {"fragments": 92, "steps": {"with a saddle": 158, "with an estimated top": 2, "left out for want of a value": 1}, "layers": 18, "left_out": ["CH3CH* + O* → CH3C* + OH*"]}, "how_steps_are_given": "Each functional's list is the reaction energy and the barrier (electronic, in eV), and log10 of the rate constant per second at 200, 300 and 400 °C. All are for the bare face, and count from reactants that lie apart, so crowding changes them. A rate is the constant times each reactant's coverage, and a landing's is for one site at its dose's pressure. The bonds and the prefactor are rev-vdW-DF2's, and the prefactor goes with the electronic barrier at 300 °C. The lists of fastest steps rank only scissions, chosen transfers and desorption, and not additions or most other reverse steps, which may be faster.", "cycle": {"simulation": "rev-vdW-DF2's at 375 °C", "outcome": "self-limited growth", "its last cycle's balance for each Ir atom, to two figures, without traces but with side reactions, which an endless supply of gas can make huge": "1.4 IrCp(CO)2(g) + 18 N2O(g) → Ir(s) + 0.38 IrO3(g) + 0.059 CpH(g) + 7.3 CO2(g) + 0.052 C2H2(g) + 1.9 CO(g) + 1.4 H2(g) + 18 N2(g) + 0.64 O2(g) + 1.9 H2O(g)", "route": "One closed route along that cycle's net flows, for one unit of Ir. Others run beside it, so its net reaction needn't be the balance.", "net": {"reaction": "IrCp(CO)2(g) + 23/2 N2O(g) → Ir(s) + 5 CO2(g) + 2 CO(g) + H2(g) + 23/2 N2(g) + 3/2 H2O(g)", "electronic energy, and free energy at 200, 300 and 400 °C with each gas at 1 bar, in eV": {"rev-vdW-DF2": [-25.99, -32.62, -33.84, -35.09], "r²SCAN+rVV10": [-27.18, -33.81, -35.03, -36.28], "optB88-vdW": [-27.09, -33.73, -34.95, -36.19], "RPBE": [-26.85, -33.49, -34.71, -35.95]}, "agreement": "The functionals agree on the sign at 300 °C, where they differ by up to 1.19 eV, or 3% of its mean size.", "by_other_methods": {"about": "Enthalpy at 298 K, partly from measurement. The gases and the solid's free atoms are in each method, in Gaussians, with rev-vdW-DF2's vibrations. The atoms condense by their elements' measured enthalpies of sublimation (CRC Handbook, 2000), and a compound forms from its elements in rev-vdW-DF2. It has no spin–orbit coupling, whose lowering of a heavy atom would put deposition further downhill. No rate or simulation uses it. Against the tabulated enthalpies of 12 reductions of gaseous halides and oxides by H₂, the mean absolute error was 0.46 eV (20% of the mean size) in ωB97M-V, 0.55 (23%) in ωB97M(2) and 0.35 (15%) in CCSD(T). So ωB97M-V missed our pass mark (0.5 eV and 15%). On the 26 reactions by which the slabs' methods were checked, the mean absolute error was 0.72 eV (21% of the mean size) in ωB97M-V, 0.85 (25%) in ωB97M(2) and 0.32 (9.4%) in CCSD(T). On the 3 that burn ligands, the mean absolute error was 1.68 eV (2.7% of the mean size) in ωB97M-V, 1.68 (2.7%) in ωB97M(2) and 0.32 (2.1%) in CCSD(T) (on the 1 that gave a value). No scored case had Rh or Ir.", "enthalpy_at_25_°C_eV": {"CCSD(T)": -34.8, "ωB97M-V": -34.91, "ωB97M(2)": -33.75}}}, "doses": [{"dose": "IrCp(CO)2", "sum": "IrCp(CO)2(g) → Ir(s) + CCHCHCHC* + 2 CO(g) + H2(g)", "steps": [{"step": "IrCp(CO)2(g) → IrCp(CO)2*", "rev-vdW-DF2": [-3.55, 0.0, 3.7, 3.6, 3.6], "r²SCAN+rVV10": [-4.08, 0.0, 3.7, 3.6, 3.6], "optB88-vdW": [-3.45, 0.0, 3.7, 3.6, 3.6], "RPBE": [-1.36, 0.0, 3.7, 3.6, 3.6]}, {"step": "IrCp(CO)2* → IrCp(CO)* + CO*", "rev-vdW-DF2": [-0.35, 0.32, 9.5, 10.2, 10.7], "r²SCAN+rVV10": [-0.42, 0.3, 9.7, 10.4, 10.9], "optB88-vdW": [-0.41, 0.27, 10.1, 10.7, 11.1], "RPBE": [-0.88, 0.0, 13.0, 13.1, 13.1], "bonds_at_the_saddle": "Ir–C 2.41 Å", "log10_prefactor": 13.0}, {"step": "IrCp(CO)* → Ir(Cp)* + CO*", "rev-vdW-DF2": [-0.37, 0.06, 12.0, 12.1, 12.2], "r²SCAN+rVV10": [-0.42, 0.03, 12.3, 12.3, 12.4], "optB88-vdW": [-0.39, 0.05, 12.1, 12.2, 12.3], "RPBE": [-0.55, 0.04, 12.2, 12.3, 12.3], "bonds_at_the_saddle": "Ir–C 2.47 Å", "log10_prefactor": 12.6}, {"step": "Ir(Cp)* → Ir* + (Cp)*", "note": "Its top is the highest of several saddles.", "rev-vdW-DF2": [0.58, 1.16, -0.8, 1.2, 2.6], "r²SCAN+rVV10": [0.58, 1.19, -1.2, 0.9, 2.3], "optB88-vdW": [0.65, 1.24, -1.7, 0.4, 1.9], "RPBE": [1.27, 1.9, -8.7, -5.4, -3.0], "bonds_at_the_saddle": "Ir–C 2.44 Å", "log10_prefactor": 11.4}, {"step": "(Cp)* → cyclo[CCHCHCHCH]* + H*", "rev-vdW-DF2": [0.6, 1.15, 2.8, 4.7, 6.0], "r²SCAN+rVV10": [0.56, 1.15, 2.8, 4.7, 6.0], "optB88-vdW": [0.66, 1.21, 2.1, 4.1, 5.6], "RPBE": [0.68, 1.21, 2.2, 4.2, 5.6], "bonds_at_the_saddle": "C–H 1.57 Å", "log10_prefactor": 14.8}, {"step": "cyclo[CCHCHCHCH]* → CHCHCHCHC*", "rev-vdW-DF2": [-0.77, 0.88, 4.1, 5.6, 6.8], "r²SCAN+rVV10": [-0.87, 0.86, 4.3, 5.9, 7.0], "optB88-vdW": [-0.73, 0.92, 3.6, 5.3, 6.5], "RPBE": [-0.75, 0.9, 3.9, 5.5, 6.7], "bonds_at_the_saddle": "C–C 2.00 Å", "log10_prefactor": 13.4}, {"step": "CHCHCHCHC* → CCHCHCHC* + H*", "rev-vdW-DF2": [-0.17, 0.52, 9.1, 9.9, 10.5], "r²SCAN+rVV10": [-0.21, 0.49, 9.4, 10.2, 10.7], "optB88-vdW": [-0.2, 0.55, 8.8, 9.7, 10.3], "RPBE": [-0.25, 0.49, 9.4, 10.1, 10.7], "bonds_at_the_saddle": "C–H 1.32 Å", "log10_prefactor": 14.4}, {"step": "CO* → CO(g)", "times": "2", "rev-vdW-DF2": [2.18, 2.18, -6.5, -2.7, 0.0], "r²SCAN+rVV10": [2.43, 2.43, -9.2, -4.8, -1.8], "optB88-vdW": [2.13, 2.13, -6.0, -2.3, 0.4], "RPBE": [1.8, 1.8, -2.5, 0.7, 2.9], "log10_prefactor": 16.5}, {"step": "2 H* → H2*", "rev-vdW-DF2": [0.96, 1.01, 4.0, 6.0, 7.3], "r²SCAN+rVV10": [1.18, 1.19, 2.2, 4.4, 6.0], "optB88-vdW": [0.88, 0.95, 4.7, 6.5, 7.8], "RPBE": [0.77, 0.93, 4.9, 6.7, 7.9], "bonds_at_the_saddle": "H–H 0.76 Å", "log10_prefactor": 14.9}, {"step": "H2* → H2(g)", "rev-vdW-DF2": [0.05, 0.05, 11.1, 11.0, 11.0], "r²SCAN+rVV10": [0.06, 0.06, 11.0, 10.9, 10.9], "optB88-vdW": [0.06, 0.06, 11.0, 10.9, 10.9], "RPBE": [-0.02, 0.0, 11.8, 11.6, 11.5], "log10_prefactor": 11.4}, {"step": "Ir* → Ir(s)", "reaction_energy_eV": {"rev-vdW-DF2": -1.83, "r²SCAN+rVV10": -1.93, "optB88-vdW": -1.73, "RPBE": -1.72}}]}, {"dose": "N2O", "sum": "CCHCHCHC* + 23/2 N2O(g) → 5 CO2(g) + 23/2 N2(g) + 3/2 H2O(g)", "steps": [{"step": "N2O(g) → N2O*", "times": "23/2", "rev-vdW-DF2": [-0.56, 0.0, 5.1, 5.0, 5.0], "r²SCAN+rVV10": [-0.74, 0.0, 5.1, 5.0, 5.0], "optB88-vdW": [-0.59, 0.0, 5.1, 5.0, 5.0], "RPBE": [0.26, 0.26, -1.1, -0.5, -0.1]}, {"step": "N2O* → N2* + O*", "times": "23/2", "rev-vdW-DF2": [-2.32, 0.03, 12.9, 12.9, 12.9], "r²SCAN+rVV10": [-2.5, 0.05, 12.7, 12.8, 12.8], "optB88-vdW": [-2.36, 0.02, 13.0, 13.0, 13.1], "RPBE": [-2.34, 0.04, 12.8, 12.9, 12.9], "bonds_at_the_saddle": "N–O 1.50 Å", "log10_prefactor": 13.2}, {"step": "N2* → N2(g)", "times": "23/2", "rev-vdW-DF2": [0.62, 0.62, 9.5, 10.5, 11.2], "r²SCAN+rVV10": [0.77, 0.77, 8.0, 9.3, 10.1], "optB88-vdW": [0.6, 0.6, 9.8, 10.8, 11.4], "RPBE": [0.18, 0.18, 13.0, 13.1, 13.1], "log10_prefactor": 16.0}, {"step": "CCHCHCHC* + O* → CCHCH(O)CHC*", "rev-vdW-DF2": [0.71, 1.25, -1.2, 1.1, 2.8], "r²SCAN+rVV10": [0.72, 1.4, -2.8, -0.2, 1.6], "optB88-vdW": [0.77, 1.26, -1.2, 1.1, 2.7], "RPBE": [0.76, 1.26, -1.3, 1.0, 2.7], "bonds_at_the_saddle": "C–O 2.01 Å", "log10_prefactor": 12.1}, {"step": "CCHCH(O)CHC* → CCHCHO* + CHC*", "rev-vdW-DF2": [0.11, 0.87, 5.2, 6.7, 7.8], "r²SCAN+rVV10": [0.01, 0.9, 4.9, 6.5, 7.6], "optB88-vdW": [0.09, 0.84, 5.5, 7.0, 8.0], "RPBE": [-0.01, 0.87, 5.2, 6.8, 7.9], "bonds_at_the_saddle": "C–C 2.26 Å", "log10_prefactor": 14.4}, {"step": "CCHCHO* → CCHCO* + H*", "rev-vdW-DF2": [-0.08, 0.65, 7.9, 8.9, 9.6], "r²SCAN+rVV10": [-0.07, 0.68, 7.5, 8.5, 9.3], "optB88-vdW": [-0.04, 0.71, 7.1, 8.3, 9.1], "RPBE": [-0.16, 0.56, 8.8, 9.6, 10.2], "bonds_at_the_saddle": "C–H 1.46 Å", "log10_prefactor": 14.5}, {"step": "CCHCO* → CHC* + CO*", "rev-vdW-DF2": [-0.43, 0.69, 6.9, 8.1, 8.9], "r²SCAN+rVV10": [-0.61, 0.68, 7.0, 8.2, 9.0], "optB88-vdW": [-0.43, 0.67, 7.1, 8.3, 9.1], "RPBE": [-0.52, 0.69, 6.9, 8.2, 9.0], "bonds_at_the_saddle": "C–C 2.06 Å", "log10_prefactor": 14.2}, {"step": "CHC* → CH* + C*", "times": "2", "rev-vdW-DF2": [-0.72, 0.72, 5.1, 6.4, 7.3], "r²SCAN+rVV10": [-0.79, 0.73, 5.1, 6.4, 7.3], "optB88-vdW": [-0.68, 0.74, 5.0, 6.3, 7.2], "RPBE": [-0.65, 0.76, 4.8, 6.1, 7.1], "bonds_at_the_saddle": "C–C 2.29 Å", "log10_prefactor": 12.8}, {"step": "CH* → C* + H*", "times": "2", "rev-vdW-DF2": [0.47, 1.1, 2.6, 4.5, 5.8], "r²SCAN+rVV10": [0.37, 1.05, 3.2, 4.9, 6.2], "optB88-vdW": [0.5, 1.17, 1.9, 3.9, 5.3], "RPBE": [0.54, 1.17, 1.9, 3.9, 5.3], "bonds_at_the_saddle": "C–H 1.53 Å", "log10_prefactor": 14.2}, {"step": "C* + O* → CO*", "times": "4", "rev-vdW-DF2": [-1.25, 1.87, -6.5, -3.0, -0.6], "r²SCAN+rVV10": [-1.18, 2.06, -8.5, -4.7, -2.0], "optB88-vdW": [-1.36, 1.87, -6.5, -3.0, -0.6], "RPBE": [-1.66, 1.83, -6.0, -2.6, -0.3], "bonds_at_the_saddle": "C–O 1.82 Å", "log10_prefactor": 13.4}, {"step": "CO* + O* → CO2*", "times": "5", "rev-vdW-DF2": [0.8, 1.28, -0.9, 1.5, 3.2], "r²SCAN+rVV10": [0.99, 1.42, -2.3, 0.4, 2.2], "optB88-vdW": [0.75, 1.3, -1.0, 1.4, 3.0], "RPBE": [0.36, 1.35, -1.5, 1.0, 2.7], "bonds_at_the_saddle": "O–C 1.76 Å", "log10_prefactor": 12.8}, {"step": "CO2* → CO2(g)", "times": "5", "rev-vdW-DF2": [0.17, 0.17, 12.3, 12.5, 12.6], "r²SCAN+rVV10": [0.26, 0.26, 11.4, 11.7, 11.9], "optB88-vdW": [0.22, 0.22, 11.8, 12.0, 12.2], "RPBE": [-0.1, 0.0, 13.0, 13.1, 13.1], "log10_prefactor": 14.0}, {"step": "H* + O* → OH*", "times": "3", "rev-vdW-DF2": [0.26, 1.18, 1.0, 3.1, 4.6], "r²SCAN+rVV10": [0.29, 1.33, -0.6, 1.8, 3.5], "optB88-vdW": [0.25, 1.21, 0.7, 2.9, 4.4], "RPBE": [0.2, 1.17, 1.1, 3.2, 4.7], "bonds_at_the_saddle": "O–H 1.43 Å", "log10_prefactor": 13.5}, {"step": "2 OH* → H2O* + O*", "times": "3/2", "rev-vdW-DF2": [-0.49, 0.0, 13.0, 13.1, 13.1], "r²SCAN+rVV10": [-0.47, 0.0, 13.0, 13.1, 13.1], "optB88-vdW": [-0.48, 0.0, 13.0, 13.1, 13.1], "RPBE": [-0.58, 0.0, 13.0, 13.1, 13.1], "bonds_at_the_saddle": "O–H 1.23 Å, H–O 1.20 Å", "log10_prefactor": 13.1}, {"step": "H2O* → H2O(g)", "times": "3/2", "rev-vdW-DF2": [0.53, 0.53, 10.0, 10.8, 11.3], "r²SCAN+rVV10": [0.7, 0.7, 8.2, 9.3, 10.1], "optB88-vdW": [0.52, 0.52, 10.1, 10.9, 11.4], "RPBE": [0.08, 0.08, 13.0, 13.1, 13.1], "log10_prefactor": 15.5}]}]}, "competing_reactions": {"fastest_steps_of_each_reactant_and_ligand": {"IrCp(CO)2*": [{"step": "IrCp(CO)2* → IrCp(CO)* + CO*", "values": "as above"}, {"step": "IrCp(CO)2* → Ir(CO)2* + (Cp)*", "rev-vdW-DF2": [-0.21, 0.41, 9.0, 9.7, 10.2], "r²SCAN+rVV10": [-0.23, 0.41, 9.0, 9.7, 10.2], "optB88-vdW": [-0.23, 0.43, 8.7, 9.5, 10.0], "RPBE": [-0.46, 0.43, 8.7, 9.5, 10.0], "bonds_at_the_saddle": "Ir–C 2.40 Å", "log10_prefactor": 13.3}, {"step": "IrCp(CO)2* → Ir(cyclo[CCHCHCHCH])(CO)2* + H*", "rev-vdW-DF2": [-0.34, 0.69, 7.1, 8.2, 9.0], "r²SCAN+rVV10": [-0.44, 0.62, 7.9, 8.9, 9.5], "optB88-vdW": [-0.29, 0.8, 5.9, 7.3, 8.2], "RPBE": [-0.31, 0.69, 7.2, 8.3, 9.0], "bonds_at_the_saddle": "C–H 1.44 Å", "log10_prefactor": 14.3}, {"step": "IrCp(CO)2* → IrCp(CO)2(g)", "rev-vdW-DF2": [3.55, 3.55, -18.5, -11.9, -7.3], "r²SCAN+rVV10": [4.08, 4.08, -24.1, -16.6, -11.3], "optB88-vdW": [3.45, 3.45, -17.4, -11.0, -6.6], "RPBE": [1.36, 1.36, 4.8, 7.3, 9.1], "log10_prefactor": 19.3}], "N2O*": [{"step": "N2O* → N2* + O*", "values": "as above"}, {"step": "N2O* → N2O(g)", "rev-vdW-DF2": [0.56, 0.56, 10.4, 11.4, 12.1], "r²SCAN+rVV10": [0.74, 0.74, 8.5, 9.8, 10.7], "optB88-vdW": [0.59, 0.59, 10.2, 11.2, 11.9], "RPBE": [-0.26, 0.0, 13.0, 13.1, 13.1], "log10_prefactor": 16.4}, {"step": "N2O* → NO* + N*", "rev-vdW-DF2": [-1.36, 0.31, 9.9, 10.4, 10.8], "r²SCAN+rVV10": [-1.42, 0.38, 9.1, 9.8, 10.3], "optB88-vdW": [-1.24, 0.37, 9.2, 9.9, 10.4], "RPBE": [-1.17, 0.33, 9.7, 10.3, 10.7], "bonds_at_the_saddle": "N–N 1.82 Å", "log10_prefactor": 13.2}], "(Cp)*": [{"step": "(Cp)* → cyclo[CCHCHCHCH]* + H*", "values": "as above"}, {"step": "(Cp)* → CHCHCHCHCH*", "rev-vdW-DF2": [0.11, 1.13, 1.6, 3.7, 5.1], "r²SCAN+rVV10": [0.09, 1.17, 1.3, 3.4, 4.8], "optB88-vdW": [0.15, 1.19, 1.0, 3.2, 4.7], "RPBE": [0.19, 1.21, 0.9, 3.0, 4.5], "bonds_at_the_saddle": "C–C 2.02 Å", "log10_prefactor": 13.6}, {"step": "(Cp)* + O* → cyclo[CCHCHCHCH]* + OH*", "rev-vdW-DF2": [0.86, 1.69, -3.2, -0.3, 1.7], "r²SCAN+rVV10": [0.85, 1.81, -4.5, -1.3, 0.9], "optB88-vdW": [0.92, 1.71, -3.4, -0.5, 1.6], "RPBE": [0.88, 1.71, -3.5, -0.5, 1.5], "bonds_at_the_saddle": "C–H 1.52 Å, H–O 1.18 Å", "log10_prefactor": 14.5}], "CO*": [{"step": "CO* → CO(g)", "values": "as above"}, {"step": "CO* → C* + O*", "rev-vdW-DF2": [1.25, 3.12, -20.5, -14.8, -10.8], "r²SCAN+rVV10": [1.18, 3.24, -21.8, -15.9, -11.8], "optB88-vdW": [1.36, 3.23, -21.7, -15.8, -11.7], "RPBE": [1.66, 3.49, -24.5, -18.1, -13.6], "bonds_at_the_saddle": "C–O 1.82 Å", "log10_prefactor": 12.6}]}, "the_precursor_alone": {"about": "One dose and purge of the precursor on the clean face at 400 °C, in rev-vdW-DF2's simulation.", "gases_given_off_less_taken_up_per_nm2": {"CO(g)": 8.4, "IrCp(CO)2(g)": -4.2, "H2(g)": 3.7, "CpH(g)": 0.31}, "left_on_each_nm2": {"CCHCHCHC*": 3.9}, "one_of_its_routes": "IrCp(CO)2(g) → Ir(s) + CCHCHCHC* + 2 CO(g) + H2(g)", "steps": [{"step": "IrCp(CO)2(g) → IrCp(CO)2*", "values": "as above"}, {"step": "IrCp(CO)2* → IrCp(CO)* + CO*", "values": "as above"}, {"step": "IrCp(CO)* → Ir(Cp)* + CO*", "values": "as above"}, {"step": "Ir(Cp)* → Ir* + (Cp)*", "values": "as above"}, {"step": "(Cp)* → cyclo[CCHCHCHCH]* + H*", "values": "as above"}, {"step": "cyclo[CCHCHCHCH]* → CHCHCHCHC*", "values": "as above"}, {"step": "CHCHCHCHC* → CCHCHCHC* + H*", "values": "as above"}, {"step": "CO* → CO(g)", "times": "2", "values": "as above"}, {"step": "2 H* → H2*", "values": "as above"}, {"step": "H2* → H2(g)", "values": "as above"}, {"step": "Ir* → Ir(s)", "values": "as above"}]}, "by_thermodynamics": {"about": "Each reactant's most favourable overall reaction by itself or with the film, whatever its rate, among the calculated solids and this network's gases, by rev-vdW-DF2's free energy at 300 °C.", "IrCp(CO)2": {"reaction": "IrCp(CO)2(g) → Ir(s) + 19/4 C(s) + CO2(g) + 5/4 CH4(g)", "electronic energy, and free energy at 200, 300 and 400 °C with each gas at 1 bar, in eV": {"rev-vdW-DF2": [-3.67, -4.13, -4.22, -4.3], "r²SCAN+rVV10": [-3.79, -4.25, -4.34, -4.42], "optB88-vdW": [-3.68, -4.13, -4.22, -4.31], "RPBE": [-2.6, -3.05, -3.14, -3.23]}, "agreement": "The functionals agree on the sign at 300 °C, where they differ by up to 1.20 eV, or 30% of its mean size."}, "N2O": {"reaction": "1/2 Ir(s) + N2O(g) → 1/2 IrO2(s) + N2(g)", "electronic energy, and free energy at 200, 300 and 400 °C with each gas at 1 bar, in eV": {"rev-vdW-DF2": [-1.68, -1.61, -1.59, -1.57], "r²SCAN+rVV10": [-1.9, -1.83, -1.81, -1.79], "optB88-vdW": [-1.89, -1.82, -1.8, -1.78], "RPBE": [-1.3, -1.23, -1.21, -1.19]}, "agreement": "The functionals agree on the sign at 300 °C, where they differ by up to 0.60 eV, or 37% of its mean size."}}, "decomposition_in_the_gas": {"method": "Single points in Gaussian bases in our DFT code, on PBE0-D3(BJ) structures, for the single steps that a search with the learned potential OrbMol-v2 found likeliest. Saddles have transition-state theory's rates, and bonds that break without one a ceiling, from rejoining at every collision. The rates are for 10 Pa of the vapour in 100 Pa of N2, and are forward ones alone, so less is lost where the products rejoin. Surfaces, chains and routes of several steps aren't counted, and can be far faster. Against 5 measured rates of silanes' and aluminium alkyls' eliminations at high pressure, the rates were off by a mean factor of 18.1 in ωB97M-V, 19.8 in PBE0-D3(BJ) and 86.0 in r²SCAN-D4. As free-energy barriers, in ωB97M-V, 8 differences between them of over 0.2 eV (0.68 on average) were 29% off, and 100% had the right sign. So ωB97M-V missed our pass mark (tenfold, with differences under 50% off and 85% right in sign). No transition metal's rate was checked, nor the slowing at low pressure. These rates aren't in the simulation.", "IrCp(CO)2": {"fastest_at_400_°C": "IrCp(CO)2 → IrCp(CO) + CO", "doubts": ["Some of these results are doubtful; see the notes after them."], "log10 of a ceiling on the calculated channels' forward rate per second at 200, 300 and 400 °C": {"ωB97M-V": [-11.3, -6.1, -2.4], "PBE0-D3(BJ)": [-14.3, -8.5, -4.5], "r²SCAN-D4": [-14.4, -8.6, -4.6], "ωB97M(2)": [-14.0, -8.3, -4.4], "CCSD(T)": [-12.7, -7.2, -3.4]}, "notes_on_the_results": {"doubts": ["The fastest channel, IrCp(CO)2 → IrCp(CO) + CO, needs a change of spin, so its real rate may be lower by many powers of ten."]}}, "N2O": {"fastest_at_400_°C": "N2O → N2 + O", "doubts": ["Some of these results are doubtful; see the notes after them."], "log10 of a ceiling on the calculated channels' forward rate per second at 200, 300 and 400 °C": {"ωB97M-V": [-8.2, -5.2, -3.2], "PBE0-D3(BJ)": [-12.3, -8.5, -5.9], "r²SCAN-D4": [-14.2, -10.2, -7.3], "ωB97M(2)": [-8.5, -5.5, -3.4], "CCSD(T)": [-7.4, -4.6, -2.6]}, "notes_on_the_results": {"doubts": ["The fastest channel, N2O → N2 + O, needs a change of spin, so its real rate may be lower by many powers of ten."]}}}}, "simulated_growth": {"about": "Simulated every 25 °C. Growth is the metal's atoms a nm² in the last cycle, and counts from 0.15. It's unlimited, as in chemical vapour deposition, if it's over 30 or if a dose of the precursor by itself still deposits over a quarter as much after 200 to 1,900 s of it, on the shared steps, which lack any traps or routes that this cycle's add. That deposit may then still be changing, by tenfold or more. What one reactant deposits otherwise is named at about that share, and etching is a net loss of the metal. Such rates assume an endless supply of gas. Self-limited growth needn't be saturated, since the cycle may clear the residues that stop a reactant by itself. A window is where growth is self-limited, the metal's share of the deposit is within 9 at.% of the film's, the precursor doesn't go on depositing with its residues, and no foreign solid is named. One is named only if it's favoured at the end of every dose (in unlimited growth, of the precursor's), among the elements and the incomplete set of compounds, nearly all binary, that were calculated. The face also has to hold over one atom a nm² of each of its foreign elements, even if only in whole ligands, so a solid may be favoured within a window too. Of several, the one that gains most for each of its atoms is named, though another may be more stable. All four functionals put every checked deposition from a halide, a carbonyl or RuO4 too far uphill, by about half of its enthalpy's mean size, so a lack of growth, or etching, may be false even where they agree.", "doubt": "As the precursor lands, a ligand already lets go of much of its hold on the metal, so its binding includes that, and its first barriers aren't those of the whole molecule. Whether a search finds such a form is partly chance, and can make similar precursors' binding differ by over 2 eV. The precursor's carbon has no sink in the model's main runs, so any that stays shuts the face, and limits the growth by assumption. A lack of deposition by the precursor alone, or a window's upper end, is therefore no sign that it's stable. In the other limit, if its carbon can also become graphite with no barrier, which may be too easy, the precursor alone first goes on depositing at 450 °C in rev-vdW-DF2. Only bare C atoms and chains become graphite, so any other fragments can jam the face, and delay that by over 100 K. IrO3 leaves as fast as its vapour pressure in the model allows at 350 to 400 °C in rev-vdW-DF2; 500 to 625 °C in r²SCAN+rVV10; 350 to 475 °C in optB88-vdW. That rate is an upper bound, and the pressure can be several powers of ten off, so any etching, onset or end of growth there is unsure. Whether rev-vdW-DF2 has a window rests on which adsorbates are assumed to crowd each other.", "rev-vdW-DF2": {"outcomes": {"50 to 250 °C": "no growth of Ir, with solid C favoured", "275 to 300 °C": "self-limited growth, with solid C favoured", "325 to 425 °C": "self-limited growth", "450 to 650 °C": "etching"}, "°C": [100, 150, 200, 250, 300, 350, 400], "Ir in a cycle": [0, 0, 0, 0, 2.9, 4.1, 1.6], "Ir from the precursor alone, with no sink for its carbon": [0, 0.024, 0, 0, 0, 0, 0], "Ir from the precursor alone, if its residues can form solids, and its carbon graphite, with no barrier": [0, 0.024, 0, 0, 0, 0, 0], "earlier_cycles_that_did_grow_where_the_last_doesn't,_if_ten_or_more": {"50 °C": 10, "175 °C": 12}, "C left in broken ligands by its first dose": [8.5, 6.3, 13, 19, 19, 19, 19], "at_250_°C_where_the_cycles_give_no_growth": {"left_on_each_nm2": {"O*": 9.4, "CCHCHC*": 4.4}}}, "r²SCAN+rVV10": {"outcomes": {"50 to 275 °C": "no growth of Ir, with solid C favoured", "300 to 325 °C": "self-limited growth, with solid C favoured", "350 to 575 °C": "self-limited growth", "600 °C": "no growth of Ir", "625 to 650 °C": "etching"}, "°C": [100, 150, 200, 250, 300, 350, 400], "Ir in a cycle": [0, 0, 0, 0, 0.53, 5.1, 4.3], "Ir from the precursor alone, with no sink for its carbon": [0, 0.024, 0, 0, 0, 0, 0], "Ir from the precursor alone, if its residues can form solids, and its carbon graphite, with no barrier": [0, 0.024, 0, 0, 0, 0, 0], "earlier_cycles_that_did_grow_where_the_last_doesn't,_if_ten_or_more": {"50 °C": 15, "150 °C": 12, "175 °C": 13}, "C left in broken ligands by its first dose": [5.2, 5.3, 6.8, 19, 19, 19, 19], "at_275_°C_where_the_cycles_give_no_growth": {"left_on_each_nm2": {"O*": 11, "CCHCHC*": 4.4}, "most_limiting_step": "The face is still slowly filling with C and O, of which the doses remove less than they bring."}}, "optB88-vdW": {"outcomes": {"50 to 250 °C": "no growth of Ir, with solid C favoured", "275 to 300 °C": "self-limited growth, with solid C favoured", "325 to 400 °C": "self-limited growth", "425 to 650 °C": "etching"}, "°C": [100, 150, 200, 250, 300, 350, 400], "Ir in a cycle": [0, 0, 0, 0, 4.2, 4.4, 2.5], "Ir from the precursor alone, with no sink for its carbon": [0, 0.019, 0, 0, 0, 0, 0], "Ir from the precursor alone, if its residues can form solids, and its carbon graphite, with no barrier": [0, 0.019, 0, 0, 0, 0, 0], "C left in broken ligands by its first dose": [2.9, 2.2, 2.5, 17, 19, 19, 19], "at_250_°C_where_the_cycles_give_no_growth": {"left_on_each_nm2": {"O*": 9.2, "CCHCHC*": 4.4}}}, "RPBE": {"outcomes": {"50 to 325 °C": "no growth of Ir, with solid C favoured", "350 to 375 °C": "self-limited growth, with solid C favoured", "400 to 500 °C": "self-limited growth", "525 to 650 °C": "etching"}, "°C": [100, 150, 200, 250, 300, 350, 400], "Ir in a cycle": [0.02, 0, 0, -0.015, -0.05, 1.6, 3.5], "Ir from the precursor alone, with no sink for its carbon": [0, 0, 0, 0, 0.0099, 0.014, 0], "Ir from the precursor alone, if its residues can form solids, and its carbon graphite, with no barrier": [0, 0, 0, 0, 0.01, 0.017, 2.1], "still_changing_in_the_last_cycle": "150 °C", "earlier_cycles_that_did_grow_where_the_last_doesn't,_if_ten_or_more": {"100 °C": 15, "175 °C": 23, "200 °C": 15}, "C left in broken ligands by its first dose": [0, 0, 0, 0.023, 0.49, 5.5, 13], "at_325_°C_where_the_cycles_give_no_growth": {"left_on_each_nm2": {"CCHCHC*": 4.3, "O*": 3.9}, "most_limiting_step": "CHC* + O* → CHCO*, in the dose and purge of IrCp(CO)2. Its barrier on the bare face is 1.30 eV. Made ten times faster both ways, it raises the growth a few cycles later from -0.092 to 0.57, the most of 22 tried that pile up no residue. Over the last 20 of 200 more cycles the mean growth is 0.52 with that haste, and -0.092 without."}}, "rev-vdW-DF2, if every adsorbate crowds every other": {"50 °C": "no growth of Ir", "75 to 400 °C": "no growth of Ir, with solid C favoured", "425 °C": "etching, with solid C favoured", "450 °C": "no growth of Ir, with solid C favoured", "475 °C": "self-limited growth, with solid C favoured", "500 to 650 °C": "etching"}}, "one_simulated_cycle": {"about": "Cycle 4 of rev-vdW-DF2's simulation at 375 °C, on each nm². Only the largest amounts are given.", "doses": [{"dose": "IrCp(CO)2", "gases_given_off_less_taken_up": {"CO(g)": 5.5, "CO2(g)": 4.8, "IrCp(CO)2(g)": -4.2, "H2(g)": 3.7, "H2O(g)": 1.0, "CpH(g)": 0.18, "C2H2(g)": 0.16}, "left_after_its_purge": {"CCHCHCHC*": 2.4, "CCHCHC*": 1.5}}, {"dose": "N2O", "gases_given_off_less_taken_up": {"N2O(g)": -55, "N2(g)": 55, "CO2(g)": 18, "H2O(g)": 4.7, "O2(g)": 1.9, "IrO3(g)": 1.1, "H2(g)": 0.4}, "left_after_its_purge": {"O*": 7.8}}]}, "simulated_window_up_to_400_°C": {"rev-vdW-DF2": "325 to 400 °C", "r²SCAN+rVV10": "350 to 400 °C", "optB88-vdW": "325 to 400 °C", "RPBE": "400 °C", "agreement": "All have one, and share 400 °C.", "rev-vdW-DF2, if every adsorbate crowds every other": "none", "rev-vdW-DF2, if the steps whose tops weren't found have no barrier": "325 to 400 °C", "what the precursor's own deposition leaves of each window if its carbon can also become graphite with no barrier": {"rev-vdW-DF2": "325 to 400 °C", "r²SCAN+rVV10": "350 to 400 °C", "optB88-vdW": "325 to 400 °C", "RPBE": "none"}, "caveat": "Within rev-vdW-DF2's window, a long dose of the precursor by itself favours solid C. It might go on decomposing on that solid, which the model can't show, so a real window may end far lower.", "solids_within_a_cycle": "At 375 °C rev-vdW-DF2 favours solid C after IrCp(CO)2, by 1.12 eV an atom; and IrO2 after N2O, by 0.14 eV an atom. The model keeps such atoms on top, for another dose to remove, so a real film may be less pure, or that solid.", "self-limited growth, without the window's other conditions": {"rev-vdW-DF2": "275 to 400 °C", "r²SCAN+rVV10": "300 to 400 °C", "optB88-vdW": "275 to 400 °C", "RPBE": "350 to 400 °C"}}}